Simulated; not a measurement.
{"formula": "PmRhH6", "space_group": "R-3m", "property": "refractive index and optical absorption", "method": {"name": "r²SCAN by independent particles, moved to HSE06's gap, without excitons, local fields, phonons or spin–orbit coupling", "program": "our DFT code", "known_error": "We have no test with 4f electrons held in the core, and in our tests on 54 other crystals with direct gaps over 1.2 eV, it missed the refractive index measured below the gap by 3% on average."}, "notes": ["The 4f electrons of Pm are held in the core, so every transition from or to them is missing, and the real crystal can absorb light below these onsets.", "The onsets share the error of HSE06's gap. In our tests on 13 compounds of Ru, Rh or Os without moments, to which it gave under 2.3 eV, HSE06's gap was always wider than the measured one, by 0.35 eV on average.", "The remaining notes are on the crystal's structure and ground state.", "Pm is calculated as trivalent, with its 4f electrons held in the core, so their moment and levels are left out. Its PAW file is pslibrary's, regenerated with an added f projector that was set by agreement with VASP.", "The gap in r²SCAN is typically 20 to 30% too narrow, by our tests."], "caution": "Some of these results are doubtful; see the notes after them.", "values": {"refractive_index_at_long_wavelengths": 2.62, "electronic_permittivity": 6.86, "refractive_index_at_589_nm": 2.83, "refractive_index_at_589_nm_by_polarisation": {"across c": 2.79, "along c": 2.91}, "birefringence_at_long_wavelengths": 0.076, "birefringence_at_589_nm": 0.115, "abbe_number": null, "onset_of_direct_absorption_at_1_per_μm_eV": 3.17, "onset_above_band_gap_eV": 1.04, "onset_of_direct_absorption_at_10_per_μm_eV": 3.21, "direct_absorption_at_589_nm_per_μm": 0, "efficiency_of_an_ideal_solar_cell_0.5_μm_thick_by_direct_absorption_percent": 1.9}, "structure": {"cell": {"a": 4.534, "c": 11.725}, "sites": [["Pm", "3a", 0, 0, 0], ["Rh", "3b", 0, 0, 0.5], ["H", "18h", 0.1601, 0.8399, 0.2439]], "relaxed_in": "r²SCAN", "starting_structure": "a calculated one from the Alexandria database"}, "ground_state": {"method": "r²SCAN", "program": "our DFT code", "energy_above_hull_meV_per_atom": 0, "magnetic_order_without_4f_moments": "none"}, "notes_on_the_results": {"notes": ["Every transition is moved up by 0.56 eV, which makes the least direct gap 3.17 eV, as in HSE06. The band gap in HSE06 is 2.12 eV, and without phonons nothing is absorbed between the two.", "The transition across r²SCAN's least direct gap, at Γ, is allowed: its Kane energy 2|p|²/m is 5.98 eV, as a mean over polarisations (4.4 across c and 9.2 along c). Several states lie at each end, and the Kane energy is summed over those at one end.", "Up to 10 eV, the mean ε₂, smoothed by 0.1 eV, has peaks of 7.4 at 3.5 eV, 7.4 at 4.2 eV, 7.4 at 5.2 eV and 8.2 at 6.0 eV.", "The mean index rises by 0.2071 from 656 to 486 nm, for an Abbe number of 8.8, which doesn't count, since with phonons the crystal would absorb some of that light across its indirect gap.", "Sunlight (AM1.5G) offers 12.0 mA/cm² above the band gap of 2.12 eV, of which a film 500 nm thick on a mirror, with no reflection at its front, absorbs 1.2 by direct transitions. With only the radiative loss of a perfect absorber with that gap, a film's efficiency would be 1.9%. With so indirect a gap a real film also absorbs with a phonon's help, as silicon does, and could be far more efficient."]}, "run_times": {"this_property": ["Our DFT code, HSE06 single point with band energies (8 atoms, 5×5×5 k-mesh, bands at 2 k-points): 21 s on 16 vCPUs (Intel Xeon).", "Our DFT code, r²SCAN single point with independent-particle optics (8 atoms, 6×6×6 k-mesh, 46 bands, k·p interpolation between the k-points): 19 s on 4 vCPUs (Intel Xeon).", "Our DFT code, r²SCAN single point with independent-particle optics (8 atoms, 6×6×6 k-mesh, 1 k-point for the optics, 22 empty bands): 6 s on 4 vCPUs (Intel Xeon).", "Together these used 7.3 vCPU-minutes."]}}